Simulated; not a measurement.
{"formula": "La2ZnTiO6", "space_group": "P2_1/c", "property": "point defect", "of": {"defect": "O vacancy", "site": ["O", "4e", 0.3433, 0.2192, 0.0446]}, "method": {"name": "DD-RSH-CAM supercell at one k-point, with the atoms held where r²SCAN left them after a search in PBEsol, and corrected for its size", "program": "VASP 6.6.1, with our DFT code for the band gap and the permittivities, and pydefect 0.10.1 for the correction", "known_error": "Seven anion vacancies' levels were 0.2 eV from measured ones on average."}, "notes": ["The remaining notes are on the crystal's structure and ground state.", "In a wide-gap oxide of Ti, V, Nb, Ta, Mo or W, the gap in r²SCAN is typically 0 to 15% below the measured edge of absorption, by our tests."], "caution": "Some of these results are doubtful; see the notes after them.", "values": {"host_band_gap_eV": 5.9, "stable_charges": [2, 1, 0, -1], "transition_levels": [{"charges": "+2/+1", "above_valence_band_eV": 3.78, "below_conduction_band_eV": 2.12}, {"charges": "+1/0", "above_valence_band_eV": 4.03, "below_conduction_band_eV": 1.87}, {"charges": "0/-1", "above_valence_band_eV": 4.26, "below_conduction_band_eV": 1.64}]}, "structure": {"cell": {"a": 5.568, "b": 5.629, "c": 9.651, "beta": 125.17}, "sites": [["La", "4e", 0.2572, 0.0387, 0.7492], ["Zn", "2a", 0, 0, 0], ["Ti", "2d", 0.5, 0, 0.5], ["O", "4e", 0.1773, 0.0205, 0.2588], ["O", "4e", 0.2628, 0.7023, 0.0421], ["O", "4e", 0.3433, 0.2192, 0.0446]], "relaxed_in": "r²SCAN", "starting_structure": "a measured one from the Crystallography Open Database"}, "ground_state": {"method": "r²SCAN", "program": "our DFT code", "energy_above_hull_meV_per_atom": 0, "magnetic_order": "none"}, "notes_on_the_results": {"notes": ["Charges from +2 to −2 were calculated, in a supercell of 80 atoms whose images lie 11.1 Å apart. There, at one mean-value k-point, away from Γ, VASP relaxed 14 defect structures with PBEsol, and then, with r²SCAN, the best at each charge that the defect held. A relaxation stops, often at its first step in the second functional, once it is predicted to gain under 4 meV more in the first or 8 meV in the second, and that gain is counted. One that runs out of steps may have up to 50 meV left. The size correction (after Kumagai and Oba) uses a static permittivity of 37 to 40 by axis. Of three sites it is on the one that is lowest at a charge of +2, by 0.05 and 0.10 eV in PBEsol. Its other charges were started only there, and on another site its levels may differ.", "VASP then ran DD-RSH-CAM on five of the defect's structures and on the perfect cell, with the atoms held. Those are the states that were stable in r²SCAN or might become so, and the hybrid hasn't tested any other charge. The valence-band top is the perfect cell's highest level, moved by r²SCAN's step from its k-point to the true top, and the gap of 5.9 eV is DD-RSH-CAM's by our DFT code. DD-RSH-CAM's share of exact exchange falls from 100% at short range to 20% at long range, which is the inverse of the crystal's electronic permittivity, and is half way between at 0.3 Å. Where a band edge is made of d levels whose shell isn't full, DD-RSH-CAM's gap can be far too wide: by 1 to 3 eV in the monoxides from MnO to NiO (Liu et al., 2020, J. Phys.: Condens. Matter 32, 015502). In our tests it is 0.7 eV too wide in TiO₂, whose shell is empty, and in LiCoO₂, whose cobalt has no moment, it is 6.5 eV where HSE06 gives 4.2.", "As the Fermi level rises through the gap, the defect's charge goes from +2 to +1, then 0, then −1. (+2/+1) lies 3.78 eV above the valence-band top and 2.12 eV below the conduction-band bottom. (+1/0) lies 4.03 eV above the valence-band top and 1.87 eV below the conduction-band bottom. (0/−1) lies 4.26 eV above the valence-band top and 1.64 eV below the conduction-band bottom.", "Counting from the valence-band top, the study from r²SCAN's energies, in HSE06's gap of 4.7 eV, has (+2/+1) at 3.15 eV; (+1/0) at 3.26 eV; (0/−1) at 4.03 eV. That puts (+2/+1) 1.54 eV, (+1/0) 1.43 eV and (0/−1) 0.65 eV below HSE06's conduction-band bottom.", "At a charge of +2, its nearest Ti (at first 1.97 Å away) moves about 0.2 Å outwards, and its nearest Zn (at first 2.10 Å away) moves about 0.15 Å outwards. At a charge of +1, with one unpaired electron and 46% of the atoms' spin on one Ti, one La and one Zn, its nearest Ti (at first 1.97 Å away) moves about 0.1 Å outwards, and its nearest Zn (at first 2.10 Å away) moves by under 0.05 Å on average. At a charge of 0, its nearest Ti (at first 1.97 Å away) moves about 0.05 Å outwards, and its nearest Zn (at first 2.10 Å away) moves about 0.6 Å inwards. At a charge of −1, with one unpaired electron and 94% of the atoms' spin on one Ti, its nearest Ti (at first 1.97 Å away) moves about 0.05 Å inwards, and its nearest Zn (at first 2.10 Å away) moves about 0.65 Å inwards.", "At a charge of −1, DD-RSH-CAM leaves a force of 0.9 eV/Å, net of any in the perfect cell, on an atom, so that state might gain up to some tenths of an eV by relaxing.", "The charge 0 is stable by only 0.11 eV, which is within this method's error, so it may not be stable at all. In the study in r²SCAN, the last electron at a charge of −1 is bound hardly more deeply, if at all, than one that traps itself in the perfect crystal, which gains 0.64 eV with its self-interaction avoided. So it may belong or pass to the host, and that charge may not be stable."]}, "run_times": {"this_property": ["Our DFT code, r²SCAN DFPT permittivity and Born charges with their ground state (20 atoms, 36 k-points, further k-points of its own for the field's response): 18 s on 16 vCPUs (AMD EPYC).", "Our DFT code, RPA@r²SCAN dielectric matrix at one q-point with its ground state (20 atoms, 2 k-points, 1,031 empty bands, 150 eV screening cutoff): 22 s on 16 vCPUs (AMD EPYC).", "Our DFT code, DD-RSH-CAM single point (20 atoms, 24 k-points): 74 s on 16 vCPUs (AMD EPYC).", "Our DFT code, DD-RSH-CAM's screened stand-in single point with band energies (20 atoms, 24 k-points, bands at 5 k-points): 2.2 min on 16 vCPUs (AMD EPYC).", "Our DFT code, r²SCAN single point (20 atoms, 36 k-points): 17 s on 4 vCPUs (AMD EPYC).", "Our DFT code, HSE06 single point with band energies (20 atoms, 24 k-points, bands at 5 k-points): 2.1 min on 16 vCPUs (AMD EPYC).", "Our DFT code, r²SCAN single point with band energies (20 atoms, 72 k-points, bands at 4 k-points): 25 s on 4 vCPUs (AMD EPYC).", "Our DFT code, r²SCAN DFPT Γ-point phonons, permittivity and Born charges with their ground state (20 atoms, 36 k-points, further k-points of its own for the field's response): 48 s on 16 vCPUs (AMD EPYC).", "pydefect, finite-size charge corrections, 19 runs: 2 to 3 s each on 4 vCPUs, summing to 43 s.", "Its runs, timed or not, include those on the perfect crystal, and the semilocal search for the defect's structures."]}}